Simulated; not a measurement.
{"formula": "Ag2Bi2SeS3", "space_group": "Imm2", "property": "large polarons", "method": {"name": "r²SCAN, by Fröhlich's model and Feynman's solution of it, from the band masses, the Born charges and the vibrations at Γ", "program": "dft", "known_error": "In our tests on six simple semiconductors and halides, the electrons' coupling lay within 20% of the value that follows from measurements in five (listed by Devreese, arXiv:cond-mat/0004497) and was half of it in CuCl (whose measured phonon we took from memory), and holes, edges of d or f bands and compounds of Pb, Bi or Po weren't tested."}, "notes": ["The values leave out spin–orbit coupling.", "The remaining notes are on the crystal's structure and ground state.", "r²SCAN puts Cu's and Ag's filled d levels too high, so such a compound's gap is typically 0.6 to 1.1 eV too narrow, and can close.", "With spin–orbit coupling a gap in r²SCAN is usually too narrow, so it needn't be nearer the real one than the gap without."], "values": {"electron_frohlich_coupling": null, "electron_polaron_binding_meV": null, "electron_polaron_mass_m_e": null, "hole_frohlich_coupling": null, "hole_polaron_binding_meV": null, "hole_polaron_mass_m_e": null, "mean_longitudinal_polar_phonon_meV": null}, "structure": {"cell": {"a": 5.582, "b": 5.706, "c": 11.679}, "sites": [["Ag", "2a", 0, 0, 0], ["Ag", "2b", 0, 0.5, 0.2339], ["Bi", "2a", 0, 0, 0.4938], ["Bi", "2b", 0, 0.5, 0.7462], ["Se", "2a", 0, 0, 0.7532], ["S", "2a", 0, 0, 0.2587], ["S", "2b", 0, 0.5, 0.5105], ["S", "2b", 0, 0.5, 0.9956]], "relaxed_in": "r²SCAN", "starting_structure": "a calculated one from the Materials Project"}, "ground_state": {"method": "r²SCAN", "program": "dft", "energy_above_hull_meV_per_atom": 49, "magnetic_order": "none"}, "notes_on_the_results": {"notes": ["A vibration at Γ is imaginary, at 110i cm⁻¹, so the crystal would distort. That vibration's kinetic energy is 85% S. The model can't be solved with that vibration. ε∞, which doesn't depend on the vibrations, is 27.43.", "The remaining notes are on the crystal's structure and ground state.", "Spin–orbit coupling takes the ground state's density of states at the Fermi level from 0.00 to 0.03 per eV per atom."]}, "run_times": {"this_property": ["r²SCAN DFPT Γ-point phonons, permittivity and Born charges with their ground state (8 atoms, 200 k-points, 1,350-point k-mesh for the density and further k-points of its own for the field's response): 77 s on 16 vCPUs (AMD EPYC).", "r²SCAN single point with band energies, 2 runs (8 atoms, 128 k-points, bands at 393 k-points): 12 to 29 s each on 16 vCPUs.", "r²SCAN single point with band energies, 6 runs (8 atoms, 128 k-points): from 13 s (bands at 1 k-point) to 25 s (bands at 15 k-points) on 4 vCPUs (Intel Xeon), summing to 2.1 min.", "Together these used 40 vCPU-minutes."]}}